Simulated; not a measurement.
{"formula": "RhIr4", "space_group": "R-3m", "property": "optical response and colour of a metal", "method": {"name": "r²SCAN", "program": "dft", "known_error": "In our tests on 21 metals, its reflectance near 633 nm missed the measured one by 4 percentage points in the median, but by 19 to 28 in copper, TiN and AuAl₂, and in an earlier test by 38 in VN."}, "notes": ["The spectrum is that of independent particles, without local fields or spin–orbit coupling. The free electrons' damping isn't calculated, but taken as 0.1 eV. The transitions between bands are smeared by 0.1 eV, and their lifetimes, which would smooth peaks and dips, are left out.", "A reflectance is a flat surface's at normal incidence, and the colour is that of its mirror reflection in daylight. They and ε are means over polarisations. The film is free-standing and has that mean ε, and the sunlight is AM1.5G. The sphere is far smaller than the wavelength, and a value for a range is a mean over photon energy.", "The lowest plasmon is taken as the first energy at which ε₁ rises through zero with an ε₂ under 2, or under 5 if that zero is sharp.", "The remaining notes are on the crystal's structure and ground state.", "Another structure of this formula, one from Alexandria in space group I4/m, lies 7 meV per atom below the crystal."], "values": {"unscreened_plasma_energy_of_free_electrons_eV": 9.89, "least_unscreened_plasma_energy_over_polarisations_eV": 9.46, "polarisation_of_plasmon_and_onset": "none, as they are those of the mean ε", "lowest_plasmon_eV": null, "interband_onset_eV": null, "reflectance_percent": {"450 nm": 77, "550 nm": 75, "633 nm": 76, "650 nm": 76}, "permittivity_at_633_nm": {"ε1": -25, "ε2": 38}, "interband_ε2": {"0.5 eV": 87, "0.75 eV": 65, "1 eV": 48, "1.25 eV": 37, "1.5 eV": 37, "2 eV": 36, "3 eV": 17, "5 eV": 5.2}, "plasmonic_quality_−ε1/ε2_at_633_nm": 0.66, "colour_CIELAB": {"L*": 90, "a*": 0, "b*": -1, "C*": 1}, "sunlight_absorbed_by_an_opaque_piece_percent": 19, "daylight_through_a_10_nm_film_percent": 9, "width_of_hyperbolic_range_eV": 0.0, "absorption_of_a_small_sphere_in_water_um2_per_um3": {"400 to 700 nm": 6.7, "700 to 1350 nm": 1.8}, "mean_interband_ε2_from_800_to_2500_nm": 52}, "structure": {"cell": {"a": 2.712, "c": 33.219}, "sites": [["Rh", "3a", 0, 0, 0], ["Ir", "6c", 0, 0, 0.2001], ["Ir", "6c", 0, 0, 0.3999]], "relaxed_in": "r²SCAN", "starting_structure": "a calculated one from the Alexandria database"}, "ground_state": {"method": "r²SCAN", "program": "dft", "energy_above_hull_meV_per_atom": 9, "magnetic_order": "none"}, "notes_on_the_results": {"notes": ["The free electrons' plasma energy is 9.89 eV (10.1 across c and 9.5 along c). The mean ε₁ first rises through zero at 8.32 eV, but with an ε₂ of 3.0 that is too damped to count as a plasmon. With such a loss a zero counts only if its width is under a fifth of its energy, and this one's width is 5.44 eV. The mean ε has no plasmon up to 24 eV.", "The mean ε₂ of the transitions between bands is already over 1 at 0.3 eV, the lowest energy that is looked at, so no onset is given.", "The absorption of a small sphere of it in water has no strong, clear peak between 0.5 and 5 eV, but rises to 45 μm² per μm³ by 5 eV. The sphere's plasmon needs ε₁ near −3.5 and a small ε₂."]}, "run_times": {"this_property": ["r²SCAN single point with independent-particle optics (5 atoms, 1,024 k-points, 96 bands, k·p interpolation between the k-points): 99 s on 4 vCPUs (AMD EPYC)."]}}